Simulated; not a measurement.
{"formula": "TlSeO4", "space_group": "R32", "property": "Bader charges", "method": {"name": "r²SCAN, with Bader's analysis of the density", "program": "our DFT code", "known_error": "In our tests on over 100 crystals, our DFT code's and VASP's mean charges of an element differed by 0.01 e in the median, and by about 0.3 e at most, in perchlorates, where our DFT code's match a calculation with all the electrons."}, "notes": ["Sites are numbered by element in the order of the structure's list, and are given only where an element's atoms differ by 0.05 e or more.", "A Bader charge is not an oxidation state: in a salt it's usually smaller, and in an alloy it also counts how the atoms share the space.", "Our own script averages the atoms' charges, and gives any maximum of the density on a bond between two like atoms of a non-metal or metalloid to those atoms.", "The values leave out spin–orbit coupling.", "The remaining notes are on the crystal's structure and ground state.", "The gap in r²SCAN is typically 20 to 30% too narrow, by our tests."], "caution": "The crystal's structure or ground state is in some doubt; see the notes after the results.", "values": {"mean_charges_e": {"Tl": 1.34, "Se": 2.95, "O": -1.07}, "charges_of_unlike_sites_e": {"Tl1": 0.88, "Tl2": 1.81}, "mean_basin_volumes_Å3": {"Tl": 23.4, "Se": 8.5, "O": 16.2}}, "structure": {"cell": {"a": 5.048, "c": 26.439}, "sites": [["Tl", "3a", 0, 0, 0], ["Tl", "3b", 0, 0, 0.5], ["Se", "6c", 0, 0, 0.2424], ["O", "6c", 0, 0, 0.3037], ["O", "18f", 0.0036, 0.6917, 0.2214]], "relaxed_in": "r²SCAN", "starting_structure": "a calculated one, made by putting other elements into a structure from the Materials Project or the Crystallography Open Database and relaxing it with the learned potential PET-OMat"}, "ground_state": {"method": "r²SCAN", "program": "our DFT code", "energy_above_hull_meV_per_atom": 20, "magnetic_order": "none"}, "notes_on_the_results": {"notes": ["The remaining notes are on the crystal's structure and ground state.", "The crystal lies 20 meV per atom above another structure of this formula, one built by analogy with a form of KTlSe₂O₈, in space group R-3."]}, "run_times": {"this_property": ["Our DFT code, r²SCAN single point with Bader charges (12 atoms, 242 k-points): 27 s on 4 vCPUs (Intel Xeon)."]}}